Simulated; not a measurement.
{"formula": "Sr3US6", "space_group": "R-3c", "property": "spin–orbit splittings at the band edges", "method": {"name": "r²SCAN with spin–orbit coupling", "program": "dft", "known_error": "In our tests on 11 semiconductors with no atom heavier than tellurium, r²SCAN's split-off energies were typically 5% under the measured ones (in Carrier and Wei, arXiv:cond-mat/0403409), while its gaps are usually too narrow, and its spin splittings have had only one test against measurement (Sakano et al., arXiv:1205.3005)."}, "notes": ["The bands, and so the gap, were made self-consistent with spin–orbit coupling, with no atom moved.", "The crystal has an inversion, which with time reversal keeps every level twofold, so no band's spins are split.", "Coordinates of k are in the reciprocal axes of the conventional cell.", "The remaining notes are on the crystal's structure and ground state.", "With spin–orbit coupling a gap in r²SCAN+rVV10 is usually too narrow, so it needn't be nearer the real one than the gap without."], "caution": "The crystal's structure or ground state is in some doubt; see the notes after the results.", "values": {"r²SCAN_gap_without_the_coupling_eV": 1.0, "r²SCAN_gap_with_the_coupling_eV": 0.89, "valence_top_at": "zone-boundary point k = (0.5, 0.5, 0)", "conduction_bottom_at": "zone-boundary point k = (0.5, 0.5, 0)", "valence_spin_splitting_meV": 0, "valence_spin_splitting_coefficient_α_eV_Å": 0, "conduction_spin_splitting_meV": 0, "conduction_spin_splitting_coefficient_α_eV_Å": 0}, "structure": {"cell": {"a": 11.618, "c": 13.832}, "sites": [["Sr", "18e", 0.3712, 0, 0.25], ["U", "6b", 0, 0, 0], ["S", "36f", 0.0297, 0.1929, 0.3954]], "relaxed_in": "r²SCAN+rVV10", "starting_structure": "a calculated one from the Alexandria database"}, "ground_state": {"method": "r²SCAN+rVV10", "program": "dft", "energy_above_hull_meV_per_atom": 44, "magnetic_order": "none"}, "notes_on_the_results": {"notes": ["Without the coupling, neither edge is a threefold level that lies clear of the other bands, so no split-off energy is given.", "The remaining notes are on the crystal's structure and ground state.", "At its size, the gap in r²SCAN+rVV10 is typically 20 to 40% too narrow, by our tests, and can be under half the real one."]}, "run_times": {"this_property": ["r²SCAN single point, 2 runs (20 atoms): 9 s (3×3×3 k-mesh) and 16 s (108 k-points) on 4 vCPUs (AMD EPYC).", "r²SCAN single point with band energies (20 atoms, 54 k-points, bands at 35 k-points): 9 s on 16 vCPUs (AMD EPYC).", "r²SCAN single point with band energies (20 atoms, 54 k-points, bands at 9 k-points): 15 s on 4 vCPUs (AMD EPYC).", "r²SCAN+SOC single point with band energies (20 atoms, 32 k-points, with a search for the band edges over many further k-points): 23 s on 16 vCPUs (AMD EPYC).", "Together these used 11 vCPU-minutes."]}}